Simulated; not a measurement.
{"material": "amorphous Ni₇₈P₁₄W₈", "nominal_atomic_percent": {"Ni": 78, "P": 14, "W": 8}, "how_its_cells_were_made": "The learned potential PET-MAD-S 1.6 cooled 6 melts of about 100 atoms (starting temperature 1700 to 2300 K) at 19 to 26 K/ps, with its pressure corrected to DFT's, to 45% of their starting temperature, and then to 300 K in a few ps. VASP, in r²SCAN at one k-point, with collinear spin from a ferromagnetic start, then relaxed each glass's atoms and volume at 0 K. So fast a quench leaves more disorder than a real glass has, and the composition may really crystallise or unmix.", "cell": "Number 2 of 6. One cell's values scatter about the glass's.", "atoms_in_the_cell": {"Ni": 78, "P": 14, "W": 8}, "structure": {"method": "A learned potential's quench, relaxed in r²SCAN by VASP.", "cubic_cell_side_angstrom": 10.382, "positions_angstrom": {"Ni": [[4.28, 5.86, 1.87], [6.98, 5.45, 9.08], [7.25, 5.61, 1.11], [8.59, 3.67, 1.91], [2.14, 4.5, 1.28], [7.7, 6.89, 5.58], [9.89, 8.01, 5.47], [1.87, 2.11, 0.87], [4.2, 5.96, 5.99], [8.8, 4.33, 7.47], [4.47, 8.54, 1.97], [2.41, 5.08, 7.75], [0.71, 5.83, 10.25], [1.84, 6.62, 5.8], [0.25, 4.48, 3.12], [9.1, 4.49, 9.99], [8.18, 2.28, 5.98], [4.09, 0.81, 6.01], [4.72, 5.2, 8.25], [3.08, 0.79, 2.42], [8.67, 10.05, 2.13], [6.04, 3.21, 8.27], [5.01, 9.12, 8.98], [9.29, 8.3, 7.75], [10.19, 2.28, 7.69], [6.63, 9.27, 3.19], [7.7, 1.49, 0.79], [5.94, 7.25, 7.63], [6.34, 0.68, 4.85], [7.77, 1.68, 3.23], [2.1, 9.12, 2.84], [4.28, 4.5, 3.88], [3.89, 0.38, 0.17], [2.14, 2.91, 3.24], [10.19, 2.01, 2.63], [3.27, 8.41, 10.29], [7.74, 7.98, 1.09], [4.45, 2.16, 4.01], [8.12, 10.35, 6.99], [9.41, 9.29, 10.26], [1.73, 0.4, 6.52], [4.34, 9.85, 3.98], [6.24, 9.76, 0.61], [7.33, 8.66, 9.05], [5.5, 2.1, 10.38], [0.23, 2.75, 5.19], [0.71, 6.98, 3.61], [6.46, 3.45, 4.66], [2.81, 9.74, 8.36], [5.47, 7.87, 4.98], [3.42, 8.77, 5.97], [1.53, 10.03, 0.35], [5.68, 9.59, 6.8], [0.08, 8.28, 1.63], [4.22, 1.39, 8.3], [6.22, 6.95, 2.79], [3.18, 5.93, 9.94], [9.85, 5.37, 5.3], [3.97, 2.94, 1.62], [6.44, 0.62, 8.75], [9.51, 6.09, 1.72], [0.93, 0.48, 4.25], [0.07, 10.3, 8.26], [6.55, 5.0, 6.63], [2.24, 2.71, 7.19], [10.1, 1.49, 10.36], [0.15, 6.24, 7.74], [0.99, 3.68, 9.29], [1.87, 1.35, 9.04], [9.01, 6.92, 9.75], [5.2, 4.58, 0.17], [1.26, 8.46, 7.1], [8.17, 2.5, 8.92], [2.22, 4.29, 5.32], [7.91, 5.36, 3.58], [3.37, 7.23, 3.89], [6.18, 3.39, 2.24], [8.82, 10.21, 4.53]], "P": [[9.98, 0.79, 6.13], [8.5, 0.41, 9.2], [7.15, 3.6, 0.16], [0.42, 0.04, 2.12], [5.97, 5.68, 4.59], [8.78, 3.46, 4.16], [6.14, 1.58, 6.8], [0.56, 4.24, 6.92], [2.28, 5.32, 3.4], [2.52, 1.95, 5.09], [0.17, 3.55, 0.99], [7.26, 9.01, 5.37], [8.25, 6.42, 7.65], [1.52, 8.71, 4.86]], "W": [[4.46, 3.48, 6.38], [3.42, 3.33, 9.5], [3.46, 7.37, 7.95], [5.52, 0.92, 2.24], [0.96, 8.01, 9.41], [2.2, 7.04, 1.54], [5.56, 7.17, 0.03], [8.7, 7.75, 3.33]]}}, "density": {"method": "The volume that VASP's r²SCAN gave after the learned potential's quench.", "known_error": "Against 31 measured amorphous metals it was 3% high on average, and its root-mean-square error in a change was 9%.", "g_per_cm3": 9.62}}